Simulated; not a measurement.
{"formula": "AgRu(SO4)2", "space_group": "C2/m", "property": "magnetic ordering temperature, exchange couplings and magnons", "method": {"name": "r²SCAN fit to collinear orders' energies, with a classical Monte Carlo", "program": "The DFT code and UppASD 6.0.2", "known_error": "On insulators in our tests, it came within a quarter of the measured ordering temperature for 8 of 17, and was mostly too high."}, "notes": ["The couplings are from the energies of collinear orders, with the relaxed crystal held. 10 runs were made, in cells of up to 24 atoms. The k-meshes have 60 to 72 points.", "The Curie–Weiss temperature is much rougher than an ordering temperature, and can have the wrong sign where couplings compete.", "A coupling's neighbours are the number of such pairs that an atom of its first site has, on average.", "With the same couplings, quantum spins S would have mean-field and Curie–Weiss temperatures (S + 1)/S times as large as these classical ones.", "The remaining notes are on the crystal's structure and ground state.", "r²SCAN can choose the wrong magnetic order, or give one to a crystal that really has none."], "caution": "Some of these results are doubtful; see the notes after them.", "structure": {"cell": {"a": 8.05, "b": 5.175, "c": 7.312, "beta": 89.38}, "sites": [["Ag", "2a", 0, 0, 0], ["Ru", "2c", 0, 0, 0.5], ["S", "4i", 0.3619, 0, 0.2859], ["O", "4i", 0.252, 0, 0.4476], ["O", "4i", 0.2829, 0, 0.1099], ["O", "8j", 0.0248, 0.2666, 0.7026]], "relaxed_in": "r²SCAN", "starting_structure": "a calculated one, made by putting other elements into a structure from the Materials Project or the Crystallography Open Database and relaxing it with the learned potential PET-OMat"}, "values": {"neel_temperature_K": null, "mean_field_temperature_K": 61, "curie_weiss_temperature_K": -63, "model_keeps_the_order": true, "magnon_bandwidth_meV": 32, "fastest_magnon_speed_km_per_s": 25, "mean_spins_with_what_they_induce_μB": {"Ru": 1.0}, "chief_couplings": [{"pair": "Ru–Ru", "distance_Å": 4.79, "neighbours": 4, "spins": "half opposed", "J_meV": -0.13}, {"pair": "Ru–Ru", "distance_Å": 5.18, "neighbours": 2, "spins": "opposed", "J_meV": -7.87}, {"pair": "Ru–Ru", "distance_Å": 7.31, "neighbours": 2, "spins": "parallel", "J_meV": 0.01}, {"pair": "Ru–Ru", "distance_Å": 8.7, "neighbours": 4, "spins": "half opposed", "J_meV": 0.0}, {"pair": "Ru–Ru", "distance_Å": 8.96, "neighbours": 4, "spins": "opposed", "J_meV": 0.0}]}, "ground_state": {"method": "r²SCAN", "program": "dft", "energy_above_hull_meV_per_atom": 0, "magnetic_order": "antiferromagnetic"}, "notes_on_the_results": {"notes": ["They are fitted to E = −Σ J e·e over pairs of unit vectors, so a positive J favours parallel spins. There are 5 couplings, out to 9.0 Å, which take in those of longer bonds. The fit has no separate term for 3 bonds within that reach. They have as many terms as there are energies, so nothing tests the fit.", "All of one atom's couplings add up to: Ru +15.8 meV. In such a sum each counts as positive where it favours this order. In the model, parallel spins lie 16 meV per spin above this order, with the structure held.", "In the model this order is stable against every small turn, so no spiral, canting or other order lies lower.", "In a classical Monte Carlo (UppASD) it orders at 2.9 K, against 61 K in mean field. Its couplings of over a twentieth of the strongest join the spins only into chains. The Monte Carlo's figure then rests on what little holds the order together, and on the shape of the sample that was simulated, so it isn't given as a value. Whether and where the real crystal orders would also depend on quantum fluctuations and on the anisotropy, which is left out.", "The magnons are from linear spin-wave theory without anisotropy. The long waves' speed in the slowest direction couldn't be settled.", "The remaining notes are on the crystal's structure and ground state.", "Without a U, the gap in r²SCAN of a compound with moments on an open d shell can be several times too narrow.", "The ground state leaves out spin–orbit coupling, which is strong on Ru, and can change or remove the moments, and with them the order and any gap."]}, "run_times": {"this_property": ["r²SCAN single point, 10 runs (24 atoms, spin-polarised): from 10 s (60 k-points) to 23 s (64 k-points) on 16 vCPUs (AMD EPYC), summing to 2.5 min.", "UppASD, classical Heisenberg Monte Carlo temperature scan with the model's ground state and spin waves (2 spins and 16 couplings per cell, supercells of some thousands of spins): 18 s on 16 vCPUs (Intel Xeon).", "Together these used 45 vCPU-minutes."]}}